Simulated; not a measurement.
{"formula": "YNi2B", "space_group": "P6_222", "property": "optical response and colour of a metal", "method": {"name": "r²SCAN", "program": "dft", "known_error": "In our tests on 21 metals, its reflectance near 633 nm missed the measured one by 4 percentage points in the median, but by 19 to 28 in copper, TiN and AuAl₂, and in an earlier test by 38 in VN."}, "notes": ["The spectrum is that of independent particles, without local fields or spin–orbit coupling. The free electrons' damping isn't calculated, but taken as 0.1 eV. The transitions between bands are smeared by 0.1 eV, and their lifetimes, which would smooth peaks and dips, are left out.", "A reflectance is a flat surface's at normal incidence, and the colour is that of its mirror reflection in daylight. They and ε are means over polarisations. The film is free-standing and has that mean ε, and the sunlight is AM1.5G. The sphere is far smaller than the wavelength, and a value for a range is a mean over photon energy.", "The lowest plasmon is taken as the first energy at which ε₁ rises through zero with an ε₂ under 2, or under 5 if that zero is sharp. The strongest peak of energy loss can lie far higher. Over 8 eV ε₁ often grazes zero, so the plasmon can be many eV wide, and another zero could have counted. Its energy hasn't been tested against measurement."], "values": {"unscreened_plasma_energy_of_free_electrons_eV": 1.92, "least_unscreened_plasma_energy_over_polarisations_eV": 1.71, "polarisation_of_plasmon_and_onset": "along c", "lowest_plasmon_eV": 14.19, "interband_onset_eV": null, "reflectance_percent": {"450 nm": 53, "550 nm": 52, "633 nm": 55, "650 nm": 55}, "permittivity_at_633_nm": {"ε1": 0.68, "ε2": 22}, "interband_ε2": {"0.5 eV": 71, "0.75 eV": 41, "1 eV": 32, "1.25 eV": 32, "1.5 eV": 28, "2 eV": 21, "3 eV": 13, "5 eV": 8.4}, "colour_CIELAB": {"L*": 78, "a*": 1, "b*": 0, "C*": 1}, "sunlight_absorbed_by_an_opaque_piece_percent": 44, "daylight_through_a_10_nm_film_percent": 23, "width_of_hyperbolic_range_eV": 0.0, "absorption_of_a_small_sphere_in_water_um2_per_um3": {"400 to 700 nm": 15, "700 to 1350 nm": 4.8}, "mean_interband_ε2_from_800_to_2500_nm": 39}, "structure": {"cell": {"a": 5.081, "c": 7.185}, "sites": [["Y", "3c", 0.5, 0, 0], ["Ni", "6i", 0.1429, 0.2858, 0], ["B", "3d", 0.5, 0, 0.5]], "relaxed_in": "r²SCAN", "starting_structure": "a calculated one from the Alexandria database"}, "ground_state": {"method": "r²SCAN", "program": "dft", "energy_above_hull_meV_per_atom": 13, "magnetic_order": "none"}, "notes_on_the_results": {"notes": ["The free electrons' plasma energy is 1.92 eV (1.7 across c and 2.3 along c). The plasmon is given for light polarised along c, where the crystal conducts best. That polarisation's ε₁ first rises through zero at 0.24 eV, but with an ε₂ of 68 that is too damped to count as a plasmon. The lowest zero that is sharp, or has little loss, is the plasmon at 14.19 eV.", "Up to 8 eV, the mean ε₂ of the transitions between bands has a local peak of 74 at 0.5 eV. For light polarised along c, the ε₂ of the transitions between bands is already over 1 at 0.3 eV, the lowest energy that is looked at, so no onset is given. A clear window, in which it stays under 1 just above the plasmon, is looked for only where the plasmon lies under 5 eV.", "At 633 nm, by axis, ε is −0.63 + 23i across c and 3.3 + 21i along c. Depending on the polarisation, it reflects 56% across c and 52% along c, a contrast of 4 points.", "The absorption of a small sphere of it in water has no strong, clear peak between 0.5 and 5 eV, but rises to 56 μm² per μm³ by 5 eV. The sphere's plasmon needs ε₁ near −3.5 and a small ε₂.", "From 1.63 eV to 2.97 eV, ε₁ is negative for one polarisation and positive for another, and that is the widest of several such stretches. But to count as hyperbolic it has to be larger in size than ε₂ in both, and no such range is 0.05 eV wide. Within that stretch it comes nearest at 2.53 eV, where ε is −2.8 + 17i across c and 3.0 + 18i along c."]}, "run_times": {"this_property": ["r²SCAN single point with independent-particle optics (12 atoms, 486 k-points, 174 bands, k·p interpolation between the k-points): 2.4 min on 4 vCPUs (AMD EPYC)."]}}